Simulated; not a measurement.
{"formula": "C11H17NO4", "space_group": "Cc", "property": "orbital make-up of the electronic states", "method": {"name": "r²SCAN+rVV10, with Löwdin's projections of the states", "program": "our DFT code", "known_error": "In our tests on 61 crystals, our DFT code and VASP agreed within 0.05 eV on a centre and 1 point on a share nine times in ten, but another choice of orbitals often changes a share by 10 to 60% of itself, and typically moves a centre by 0.1 eV, or by 0.3 for an early metal's d and 0.7 for a metal's p."}, "notes": ["Our DFT code projects the states on free atoms' orbitals, made orthogonal by Löwdin's method, and our own script averages over energy, so counts and shares are approximate.", "A shell's centre is the mean energy of the middle 80% of its filled states, over all its element's atoms, and its marks are the means around their 10% and 90% points. Its count includes its share of the bonds, so a formally empty shell has one too.", "Energies are from the valence-band top, and states are counted down to −12 eV. A shell may have gaps between its marks, so its centre is a mean and needn't be a level. Weight in a distant band can pull a mark far out, and the centre too.", "The shares of the highest filled and the lowest empty state are means over any states that are degenerate with them. Those within 0.3 eV can differ, since a flatter band nearby can outweigh that state.", "The rest of the states lies in shells that aren't named, such as most elements' outer s, or in no orbital, as between the atoms.", "The remaining notes are on the crystal's structure and ground state.", "In a crystal of molecules, the gap in r²SCAN+rVV10 was typically 35 to 45% narrower than by G₀W₀ in our tests."], "caution": "Some of these results are doubtful; see the notes after them.", "values": {"filled_shells": {"C 2p": {"electrons_per_atom": 2.8, "centre_eV": -4.16, "lower_mark_eV": -9.6, "upper_mark_eV": -1.6}, "H 1s": {"electrons_per_atom": 0.8, "centre_eV": -5.28, "lower_mark_eV": -11.5, "upper_mark_eV": -2.1}, "O 2p": {"electrons_per_atom": 4.6, "centre_eV": -3.47, "lower_mark_eV": -8.1, "upper_mark_eV": -0.6}, "N 2p": {"electrons_per_atom": 4.0, "centre_eV": -5.22, "lower_mark_eV": -10.4, "upper_mark_eV": -0.1}}, "shares_within_0.3_eV_of_the_valence_band_top_percent": {"N 2p": 46, "C 2p": 27, "O 2p": 22, "H 1s": 2, "the rest": 3}, "shares_within_0.3_eV_of_the_conduction_band_bottom_percent": {"C 2p": 58, "O 2p": 31, "H 1s": 2, "the rest": 9}, "shares_of_the_highest_filled_state_percent": {"N 2p": 48, "C 2p": 27, "O 2p": 21, "H 1s": 3, "the rest": 2}, "shares_of_the_lowest_empty_state_percent": {"C 2p": 57, "O 2p": 32, "H 1s": 2, "the rest": 9}}, "structure": {"cell": {"a": 5.982, "b": 17.677, "c": 10.826, "beta": 91.33}, "sites": [["C", "4a", 0, 0.0138, 0], ["C", "4a", 0.0095, 0.3009, 0.8348], ["C", "4a", 0.0471, 0.0482, 0.8711], ["C", "4a", 0.1081, 0.1803, 0.2783], ["C", "4a", 0.1249, 0.3491, 0.2528], ["C", "4a", 0.178, 0.0218, 0.5783], ["C", "4a", 0.2915, 0.4455, 0.3901], ["C", "4a", 0.2956, 0.4731, 0.9404], ["C", "4a", 0.3159, 0.2266, 0.2541], ["C", "4a", 0.3463, 0.4169, 0.5235], ["C", "4a", 0.3786, 0.2271, 0.1188], ["H", "4a", -0.0328, 0.198, 0.2202], ["H", "4a", 0.0333, 0.2413, 0.6064], ["H", "4a", 0.0225, 0.457, 0.2609], ["H", "4a", 0.0549, 0.3578, 0.8053], ["H", "4a", 0.0639, 0.1844, 0.3754], ["H", "4a", 0.101, 0.0075, 0.8025], ["H", "4a", 0.1418, 0.1009, 0.8706], ["H", "4a", 0.1542, 0.264, 0.8251], ["H", "4a", 0.1462, 0.1213, 0.2578], ["H", "4a", 0.1621, 0.4575, 1.0026], ["H", "4a", 0.2161, 0.4252, 0.5912], ["H", "4a", 0.2468, 0.252, 0.061], ["H", "4a", 0.2925, 0.1205, 0.6247], ["H", "4a", 0.3343, 0.4288, 0.8744], ["H", "4a", 0.4283, 0.362, 0.5304], ["H", "4a", 0.4043, 0.1687, 0.0894], ["H", "4a", 0.4638, 0.1969, 0.4317], ["O", "4a", 0.1586, 0.096, 0.581], ["O", "4a", 0.2861, 0.3054, 0.2986], ["O", "4a", 0.329, 0.0135, 0.1309], ["O", "4a", 0.4856, 0.1708, 0.6728], ["N", "4a", 0.1255, 0.4188, 0.3039]], "relaxed_in": "r²SCAN+rVV10", "starting_structure": "a measured one from the Crystallography Open Database"}, "ground_state": {"method": "r²SCAN+rVV10", "program": "our DFT code", "energy_above_hull_meV_per_atom": 187, "magnetic_order": "none"}, "notes_on_the_results": {"notes": ["What a shell has below the lowest energy that is counted, as in the 2s bands of N, O and F, is left out, so its count can be short. That limit may run through a band here, so the marks and centres of H 1s and N 2p may depend on it.", "The remaining notes are on the crystal's structure and ground state.", "Its volume ends 9% smaller than in the measured structure from which it began. The calculation leaves out thermal and zero-point expansion."]}, "run_times": {"this_property": ["Our DFT code, r²SCAN+rVV10 single point with density of states (66 atoms, 75 k-points, 500-point k-mesh for the density of states): 2.8 min on 16 vCPUs (AMD EPYC)."]}}